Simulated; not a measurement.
{"formula": "V10Ga6C", "space_group": "P-31m", "property": "Bader charges", "method": {"name": "r²SCAN, with Bader's analysis of the density", "program": "our DFT code", "known_error": "In our tests on over 100 crystals, our DFT code's and VASP's mean charges of an element differed by 0.01 e in the median, and by about 0.3 e at most, in perchlorates, where our DFT code's match a calculation with all the electrons."}, "notes": ["Sites are numbered by element in the order of the structure's list, and are given only where an element's atoms differ by 0.05 e or more.", "A Bader charge is not an oxidation state: in a salt it's usually smaller, and in an alloy it also counts how the atoms share the space.", "Our own script averages the atoms' charges, and gives any maximum of the density on a bond between two like atoms of a non-metal or metalloid to those atoms.", "Electrons between the atoms, as in an electride, count as an atom's unless the density has a maximum there.", "The remaining notes are on the crystal's structure and ground state.", "r²SCAN can give a metal moments that are too large, or that the real one lacks, and can choose the wrong order."], "values": {"mean_charges_e": {"V": 0.83, "Ga": -1.07, "C": -1.88}, "charges_of_unlike_sites_e": {"V1": 0.69, "V2": 0.68, "V3": 0.92}, "mean_basin_volumes_Å3": {"V": 11.2, "Ga": 17.0, "C": 11.5}}, "structure": {"cell": {"a": 7.316, "c": 4.872}, "sites": [["V", "2c", "1/3", "2/3", 0], ["V", "2d", "1/3", "2/3", 0.5], ["V", "6k", 0.2285, 0, 0.2505], ["Ga", "6k", 0.4024, 0, 0.7475], ["C", "1a", 0, 0, 0]], "relaxed_in": "r²SCAN", "starting_structure": "a calculated one from the Alexandria database"}, "ground_state": {"method": "r²SCAN", "program": "our DFT code", "energy_above_hull_meV_per_atom": 7, "magnetic_order": "ferrimagnetic"}, "run_times": {"this_property": ["Our DFT code, r²SCAN single point with Bader charges (17 atoms, 490 k-points, spin-polarised): 67 s on 16 vCPUs (AMD EPYC)."]}}